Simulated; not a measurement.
{"formula": "Pd9ZnSb2", "space_group": "P4/mmm", "property": "orbital make-up of the electronic states", "method": {"name": "r²SCAN, with Löwdin's projections of the states", "program": "our DFT code", "known_error": "In our tests on 61 crystals, our DFT code and VASP agreed within 0.05 eV on a centre and 1 point on a share nine times in ten, but another choice of orbitals often changes a share by 10 to 60% of itself, and typically moves a centre by 0.1 eV, or by 0.3 for an early metal's d and 0.7 for a metal's p."}, "notes": ["Our DFT code projects the states on free atoms' orbitals, made orthogonal by Löwdin's method, and our own script averages over energy, so counts and shares are approximate.", "A shell's centre is the mean energy of the middle 80% of its filled states, over all its element's atoms, and its marks are the means around their 10% and 90% points. Its count includes its share of the bonds, so a formally empty shell has one too.", "In our tests against measurement (in arXiv:1505.05245 and arXiv:2007.11150), r²SCAN put the d states of Zn and Cd 1.6 to 3.2 eV too high.", "Energies are from the Fermi level, and states are counted down to −12 eV, or −17 for Zn 3d, Sb 5s and Sb 5p. A shell may have gaps between its marks, so its centre is a mean and needn't be a level. Weight in a distant band can pull a mark far out, and the centre too.", "Densities of states are of both spins, and are converged to about 5%, except beside narrow peaks and in dips. Those at the Fermi level are averaged over about 0.1 eV, so beside a steep edge they take in its tail.", "The rest of the states lies in shells that aren't named, such as most elements' outer s, or in no orbital, as between the atoms. Most metals' empty p shells aren't projected on, so their neighbours' counts and shares take in part of that weight.", "These states are calculated without spin–orbit coupling, which would split Sb 5p."], "structure": {"cell": {"a": 3.985, "c": 11.828}, "sites": [["Pd", "1a", 0, 0, 0], ["Pd", "2e", 0, 0.5, 0.5], ["Pd", "2g", 0, 0, 0.3337], ["Pd", "4i", 0, 0.5, 0.1602], ["Zn", "1c", 0.5, 0.5, 0], ["Sb", "2h", 0.5, 0.5, 0.3213]], "relaxed_in": "r²SCAN", "starting_structure": "a calculated one from the Alexandria database"}, "values": {"filled_shells": {"Pd 4d": {"electrons_per_atom": 9.4, "centre_eV": -2.72, "lower_mark_eV": -4.8, "upper_mark_eV": -0.9}, "Zn 3d": {"electrons_per_atom": 10.0, "centre_eV": -6.87, "lower_mark_eV": -7.0, "upper_mark_eV": -6.3}, "Sb 5s": {"electrons_per_atom": 1.6, "centre_eV": -9.78, "lower_mark_eV": -11.5, "upper_mark_eV": -1.3}, "Sb 5p": {"electrons_per_atom": 3.0, "centre_eV": -4.89, "lower_mark_eV": -6.4, "upper_mark_eV": -1.6}}, "states_at_the_fermi_level_per_eV_per_atom": 0.27, "mean_states_per_eV_per_atom_in_ranges_from_the_fermi_level": {"−1.5 to 0 eV": 1.14, "−0.3 to 0 eV": 0.68, "0 to 0.3 eV": 0.14, "0 to 1.5 eV": 0.36}, "shares_at_the_fermi_level_percent": {"Pd 4d": 82, "Sb 5p": 7, "Sb 5s": 1, "the rest": 10}, "states_at_the_fermi_level_per_eV_per_atom_of_its_element": {"Pd 4d": 0.3, "Zn 3d": 0.004, "Sb 5s": 0.014, "Sb 5p": 0.11}}, "ground_state": {"method": "r²SCAN", "program": "our DFT code", "energy_above_hull_meV_per_atom": 25, "magnetic_order": "none"}, "notes_on_the_results": {"notes": ["Within 1.5 eV of the Fermi level the density of states, per eV and atom and averaged over about 0.1 eV, is highest (1.86) at −1.40 eV. Within 1.5 eV of the Fermi level it is lowest (0.13) at +0.15 eV."]}, "run_times": {"this_property": ["Our DFT code, r²SCAN single point with density of states (12 atoms, 243 k-points, 1,734-point k-mesh for the density of states): 22 s on 16 vCPUs (AMD EPYC)."]}}